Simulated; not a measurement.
{"formula": "SrPd3As", "space_group": "P4/nmm", "property": "plasma frequency and Fermi velocity", "method": {"name": "r²SCAN", "program": "The DFT code and BoltzTraP2 26.3.1", "known_error": "In our tests on 28 metals, its plasma frequencies missed the measured ones by 13% in the median and were mostly too high, most of all in the magnets Fe and FeSn, at 1.7 and 2.6 times the measured."}, "notes": ["BoltzTraP2 interpolated the bands from 115 irreducible k-points. The sums over the Fermi surface are at 300 K, without spin–orbit coupling. The plasma frequency is Drude's, unscreened. All electrons are taken to have one mean free path λ, which isn't calculated. Correlations that make electrons heavier are left out."], "values": {"plasma_frequency_eV": 3.24, "rms_fermi_velocity_1e5_m_per_s": 4.02, "resistivity_times_mean_free_path_1e-16_ohm_m2": 20.4, "lowest_plasma_frequency_eV": 3.19, "highest_plasma_frequency_eV": 3.32, "resistivity_times_mean_free_path_along_best_axis_1e-16_ohm_m2": 17.2, "resistivity_times_mean_free_path_along_worst_axis_1e-16_ohm_m2": 22.5}, "structure": {"origin_choice": 2, "cell": {"a": 5.976, "c": 5.481}, "sites": [["Sr", "2a", 0.75, 0.25, 0], ["Pd", "2c", 0.25, 0.25, 0.1702], ["Pd", "4e", 0, 0, 0.5], ["As", "2c", 0.25, 0.25, 0.7333]], "relaxed_in": "r²SCAN", "starting_structure": "a calculated one, made by putting other elements into a structure from the Materials Project or the Crystallography Open Database and relaxing it with the learned potential PET-OMat"}, "ground_state": {"method": "r²SCAN", "program": "dft", "energy_above_hull_meV_per_atom": 0, "magnetic_order": "none"}, "notes_on_the_results": {"notes": ["The plasma frequency is 3.19 eV in the ab plane and 3.32 along c, with a root mean square of 3.24. On their own k-mesh, these sums have 0.48 states per eV and atom at the Fermi level.", "The resistivity times λ is 22.5 × 10⁻¹⁶ Ω m² in the ab plane and 17.2 along c, with a harmonic mean of 20.4."]}, "run_times": {"this_property": ["r²SCAN single point with band energies (10 atoms, 250 k-points, bands at 48 k-points): 20 s on 4 vCPUs (AMD EPYC).", "r²SCAN single point with band energies, 2 runs (10 atoms, 250 k-points): 11 s (bands at 115 k-points) and 15 s (bands at 320 k-points) on 16 vCPUs (AMD EPYC).", "BoltzTraP2, band interpolation and Boltzmann transport, 2 runs (10 atoms, 6 bands): 4 s (115 irreducible k-points) and 5 s (48 irreducible k-points) on 4 vCPUs (Intel Xeon).", "Together these used 8.9 vCPU-minutes."]}}